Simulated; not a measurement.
{"formula": "Cs2AgIrF6", "space_group": "Fm-3m", "property": "electric field gradients and quadrupole couplings", "method": {"name": "r²SCAN", "program": "dft", "known_error": "In our tests on 74 crystals, 83 quadrupole couplings of various elements lay typically 10% from the measured ones, and within 25% four times in five, though small ones can be far off."}, "notes": ["The gradients are for atoms at rest. Vzz is the tensor's principal value of largest size.", "Spin–orbit coupling is left out, which can move the gradients at and beside Ir. In our tests it moved some heavy elements' by next to nothing, and Bi's in Bi₂Se₃ by over half.", "The remaining notes are on the crystal's structure and ground state.", "r²SCAN puts Cu's and Ag's filled d levels too high, so such a compound's gap is typically 1 to 2 eV too narrow, and can close.", "With spin–orbit coupling a gap in r²SCAN is usually too narrow, so it needn't be nearer the real one than the gap without."], "values": {"sites": {"Cs": {"Vzz_1e21_V_per_m2": 0.0}, "Ag": {"Vzz_1e21_V_per_m2": 0.0}, "Ir": {"Vzz_1e21_V_per_m2": 0.0}, "F": {"Vzz_1e21_V_per_m2": 16.8, "asymmetry": 0.0, "Vzz_axis": "along ⟨100⟩ (towards a neighbouring Ir)"}}}, "structure": {"cell": {"a": 8.898}, "sites": [["Cs", "8c", 0.25, 0.25, 0.25], ["Ag", "4a", 0, 0, 0], ["Ir", "4b", 0.5, 0.5, 0.5], ["F", "24e", 0.272, 0, 0]], "relaxed_in": "r²SCAN", "starting_structure": "a calculated one from the Alexandria database"}, "ground_state": {"method": "r²SCAN", "program": "dft", "energy_above_hull_meV_per_atom": 37, "magnetic_order": "none"}, "notes_on_the_results": {"notes": ["Among the atoms of F, Vzz lies along 3 different directions.", "By Löwdin's projections, F's p orbital along the axis of Vzz holds 1.72 electrons, and the two across it 1.93 each on average. These counts move charge from anions to cations, so they compare only between sites with like neighbours, and to about 0.03 electron. In our tests such counts followed large changes of a gradient, but not always those of about 10%."]}, "run_times": {"this_property": ["r²SCAN single point with electric field gradients (10 atoms, 6×6×6 k-mesh): 11 s on 4 vCPUs (Intel Xeon).", "r²SCAN single point (10 atoms, 6×6×6 k-mesh): 9 s on 4 vCPUs (Intel Xeon).", "Together these used 80 vCPU-seconds."]}}